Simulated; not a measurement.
{"formula": "Cs4CdNi3F12", "space_group": "R-3m", "property": "orbital make-up of the electronic states", "method": {"name": "r²SCAN+U (U = 2.4 eV on Ni), with Löwdin's projections of the states", "program": "our DFT code", "known_error": "In our tests on eleven compounds of Cr to Ni, VASP's U, which acts on other orbitals than our DFT code's, gave the d states 1 to 9 points more of the valence edge, in one made the lowest empty state another band's, and moved the d states' centre up by up to 0.4 eV and the anion's p down by up to 0.6 in the five where those were compared, while another choice of orbitals often changes a share by 10 to 60% of itself."}, "notes": ["Our DFT code projects the states on free atoms' orbitals, made orthogonal by Löwdin's method, and our own script averages over energy, so counts and shares are approximate.", "A shell's centre is the mean energy of the middle 80% of its filled states, over all its element's atoms, and its marks are the means around their 10% and 90% points. Its count includes its share of the bonds, so a formally empty shell has one too.", "What a shell has below the lowest energy that is counted, as in the 2s bands of N, O and F, is left out, so its count can be short.", "In our tests against measurement (in arXiv:1505.05245 and arXiv:2007.11150), r²SCAN put the d states of Zn and Cd 1.6 to 3.2 eV too high.", "Energies are from the valence-band top, and states are counted down to −12 eV, or −17 for Cs 5p and Cd 4d. A shell may have gaps between its marks, so its centre is a mean and needn't be a level. Weight in a distant band can pull a mark far out, and the centre too.", "The U lowers the filled states of the shell that it acts on and raises the empty ones, so these figures depend on its size.", "The shares of the highest filled and the lowest empty state are means over any states that are degenerate with them. Those within 0.3 eV can differ, since a flatter band nearby can outweigh that state.", "The rest of the states lies in shells that aren't named, such as most elements' outer s, or in no orbital, as between the atoms. Most metals' empty p shells aren't projected on, so their neighbours' counts and shares take in part of that weight.", "The empty d shell of Cs isn't projected on, so the other atoms' shares take in part of that weight.", "These states are calculated without spin–orbit coupling, which would split Cs 5p.", "The remaining notes are on the crystal's structure and ground state.", "In our tests on five chlorides and bromides, the gap in r²SCAN with a U was up to 1.5 eV too narrow. We have tested no fluoride, whose gap may be several eV too narrow.", "r²SCAN+U can choose the wrong magnetic order, or give one to a crystal that really has none."], "structure": {"cell": {"a": 6.208, "c": 30}, "sites": [["Cs", "6c", 0, 0, 0.1298], ["Cs", "6c", 0, 0, 0.2859], ["Cd", "3a", 0, 0, 0], ["Ni", "3b", 0, 0, 0.5], ["Ni", "6c", 0, 0, 0.4102], ["F", "18h", 0.1414, 0.8586, 0.4562], ["F", "18h", 0.1591, 0.8409, 0.6251]], "relaxed_in": "r²SCAN+U (U = 2.4 eV on Ni)", "starting_structure": "a measured one from the Crystallography Open Database"}, "values": {"filled_shells": {"Cs 5p": {"electrons_per_atom": 6.0, "centre_eV": -5.3, "lower_mark_eV": -5.9, "upper_mark_eV": -3.6}, "Cd 4d": {"electrons_per_atom": 10.0, "centre_eV": -5.75, "lower_mark_eV": -6.3, "upper_mark_eV": -3.4}, "Ni 3d": {"electrons_per_atom": 8.2, "centre_eV": -1.61, "lower_mark_eV": -4.4, "upper_mark_eV": -0.2}, "F 2p": {"electrons_per_atom": 5.8, "centre_eV": -2.35, "lower_mark_eV": -4.5, "upper_mark_eV": -0.9}}, "shares_within_0.3_eV_of_the_valence_band_top_percent": {"Ni 3d": 62, "F 2p": 36, "Cd 4d": 1, "the rest": 1}, "shares_within_0.3_eV_of_the_conduction_band_bottom_percent": {"Ni 3d": 69, "F 2p": 7, "the rest": 24}, "shares_of_the_highest_filled_state_percent": {"Ni 3d": 69, "F 2p": 30, "the rest": 1}, "shares_of_the_lowest_empty_state_percent": {"Ni 3d": 71, "F 2p": 5, "the rest": 24}}, "ground_state": {"method": "r²SCAN+U", "program": "our DFT code", "energy_above_hull_meV_per_atom": 0, "magnetic_order": "antiferromagnetic"}, "notes_on_the_results": {"notes": ["The highest energy at which Cs 5p holds most of the states is −4.99 eV, and the next band begins 0.05 eV above that."]}, "run_times": {"this_property": ["Our DFT code, r²SCAN+U single point with density of states (40 atoms, 36 k-points, 324-point k-mesh for the density of states, spin-polarised): 6.0 min on 16 vCPUs (AMD EPYC)."]}}